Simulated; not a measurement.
{"formula": "V3W4Mo4", "space_group": "C2/m", "property": "electric field gradients and quadrupole couplings", "method": {"name": "r²SCAN", "program": "dft", "known_error": "In our tests on 74 crystals, 83 quadrupole couplings of various elements lay typically 10% from the measured ones, and within 25% four times in five, though small ones can be far off."}, "notes": ["The gradients are for atoms at rest. Vzz is the tensor's principal value of largest size. A coupling is the size of eQVzz/h, for the isotope's tabulated quadrupole moment Q (Stone, IAEA, INDC(NDS)-0833, 2021). A site's number counts its element's sites in the structure's order.", "Spin–orbit coupling is left out, which can move the gradients at and beside W. In our tests it moved some heavy elements' by next to nothing, and Bi's in Bi₂Se₃ by over half.", "We haven't compared a gradient at W1 and W2 with measurement, so the known error doesn't cover it."], "caution": "Some of these results are doubtful; see the notes after them.", "values": {"sites": {"V1": {"Vzz_1e21_V_per_m2": -0.82, "asymmetry": 0.35, "Vzz_axis": "towards a neighbouring W", "isotope": "51V", "quadrupole_coupling_size_MHz": 1.04, "highest_NQR_line_MHz": 0.219}, "V2": {"Vzz_1e21_V_per_m2": 0.6, "asymmetry": 0.4, "Vzz_axis": "along c (towards a neighbouring V)", "isotope": "51V", "quadrupole_coupling_size_MHz": 0.75, "highest_NQR_line_MHz": 0.158}, "W1": {"Vzz_1e21_V_per_m2": -5.43, "asymmetry": 0.16}, "W2": {"Vzz_1e21_V_per_m2": 2.91, "asymmetry": 0.94}, "Mo1": {"Vzz_1e21_V_per_m2": -1.21, "asymmetry": 0.64, "isotope": "95Mo", "quadrupole_coupling_size_MHz": 0.641, "highest_NQR_line_MHz": 0.18}, "Mo2": {"Vzz_1e21_V_per_m2": 1.24, "asymmetry": 0.32, "isotope": "95Mo", "quadrupole_coupling_size_MHz": 0.658, "highest_NQR_line_MHz": 0.194}}}, "structure": {"cell": {"a": 27.917, "b": 4.385, "c": 2.713, "beta": 93.75}, "sites": [["V", "2a", 0, 0, 0], ["V", "4i", 0.3644, 0, 0.9008], ["W", "4i", 0.09, 0, 0.7249], ["W", "4i", 0.2737, 0, 0.1861], ["Mo", "4i", 0.1803, 0, 0.4534], ["Mo", "4i", 0.4549, 0, 0.6351]], "relaxed_in": "r²SCAN", "starting_structure": "a calculated one from the Alexandria database"}, "ground_state": {"method": "r²SCAN", "program": "dft", "energy_above_hull_meV_per_atom": 16, "magnetic_order": "none"}, "notes_on_the_results": {"notes": ["At V1, a coarser mesh of k-points changes the gradient by 9%.", "By Löwdin's projections, V1's d orbitals hold 3.89 electrons, and dxy + dx²−y² − (dxz + dyz)/2 − dz² is −0.03, with z along the axis of Vzz; V2's d orbitals hold 3.90 electrons, and dxy + dx²−y² − (dxz + dyz)/2 − dz² is 0.00, with z along the axis of Vzz. These counts move charge from anions to cations, so they compare only between sites with like neighbours, and to about 0.03 electron. A positive imbalance makes Vzz more positive, but uneven p orbitals, which aren't counted, often outweigh it.", "At W1, W2, Mo1 and Mo2, a coarser mesh of k-points may change the gradient by up to a quarter, or by 0.04 × 10²¹ V/m² where it is small.", "Where the asymmetry is near 1, Vzz's sign and axis say little."]}, "run_times": {"this_property": ["r²SCAN single point with electric field gradients, 2 runs (11 atoms): 15 s (560 k-points) and 20 s (1,170 k-points) on 16 vCPUs (AMD EPYC).", "r²SCAN single point (11 atoms, 560 k-points): 20 s on 16 vCPUs (AMD EPYC).", "Together these used 15 vCPU-minutes."]}}